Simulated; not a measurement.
{"formula": "Ba2YUO6", "space_group": "I4/m", "property": "orbital make-up of the electronic states", "method": {"name": "r²SCAN+U (U = 1 eV on uranium), with Löwdin's projections of the states", "program": "dft", "known_error": "We haven't tested it with a U on an f shell, and without a U another choice of orbitals often changes a share by 10 to 60% of itself, and typically moves a centre by 0.1 eV, or by 0.3 for an early metal's d and 0.7 for a metal's p."}, "notes": ["The DFT code projects the states on free atoms' orbitals, made orthogonal by Löwdin's method, and our own script averages over energy, so counts and shares are approximate.", "A shell's centre is the mean energy of the middle 80% of its filled states, over all its element's atoms, and its marks are the means around their 10% and 90% points. Its count includes its share of the bonds, so a formally empty shell has one too.", "What a shell has below the lowest energy that is counted, as in the 2s bands of N, O and F, is left out, so its count can be short.", "Energies are from the valence-band top, and states are counted down to −12 eV, or −17 for Ba 5p. A shell may have gaps between its marks, so its centre is a mean and needn't be a level. Weight in a distant band can pull a mark far out, and the centre too.", "The U lowers the filled states of the shell that it acts on and raises the empty ones, so these figures depend on its size.", "In reality the 5f states of U are much changed by spin–orbit coupling and by correlation, which are left out, so their figures are only a rough guide.", "The shares of the highest filled and the lowest empty state are means over any states that are degenerate with them. Those within 0.3 eV can differ, since a flatter band nearby can outweigh that state.", "The rest of the states lies in shells that aren't named, such as most elements' outer s, or in no orbital, as between the atoms. Most metals' empty p shells aren't projected on, so their neighbours' counts and shares take in part of that weight.", "The empty d shell of Ba is projected on for the shares, and not for the counts.", "The d shells of Ba, Y and U are wide enough to take in part of the neighbours' states, so their weight in the filled states can be too high.", "These states are calculated without spin–orbit coupling, which would split Ba 5p.", "The remaining notes are on the crystal's structure and ground state.", "The ground state's moments on uranium are the spins alone, without the orbital moments that spin–orbit coupling brings. The real moments on uranium, and their order, may be quite different, or they may vanish.", "In our tests on UO₂, CeO₂ and CeF₃, the gap in r²SCAN+U was about 1 to 3 eV too narrow (against the measured gaps in Chen and Kaltsoyannis, J. Phys. Chem. C 126, 11426, 2022; Lukens et al., Chemical Science, 2023; and Itoh et al., Journal of Luminescence, 2009).", "With spin–orbit coupling a gap in r²SCAN+U is usually too narrow, so it needn't be nearer the real one than the gap without.", "r²SCAN+U can choose the wrong magnetic order, or give one to a crystal that really has none."], "caution": "The crystal's structure or ground state is in some doubt; see the notes after the results.", "values": {"filled_shells": {"Ba 5p": {"electrons_per_atom": 5.9, "centre_eV": -12.13, "lower_mark_eV": -12.4, "upper_mark_eV": -11.5}, "Y 4d": {"electrons_per_atom": 1.2, "centre_eV": -3.39, "lower_mark_eV": -4.4, "upper_mark_eV": -2.2}, "U 6d": {"electrons_per_atom": 1.6, "centre_eV": -3.82, "lower_mark_eV": -4.4, "upper_mark_eV": -3.1}, "U 5f": {"electrons_per_atom": 2.6, "centre_eV": -1.61, "lower_mark_eV": -3.2, "upper_mark_eV": 0.0}, "O 2p": {"electrons_per_atom": 4.9, "centre_eV": -2.82, "lower_mark_eV": -4.1, "upper_mark_eV": -1.7}}, "shares_within_0.3_eV_of_the_valence_band_top_percent": {"U 5f": 99, "Ba 5d": 1}, "shares_within_0.3_eV_of_the_conduction_band_bottom_percent": {"U 5f": 84, "Y 4d": 6, "O 2p": 5, "Ba 5d": 3, "the rest": 1}, "shares_of_the_highest_filled_state_percent": {"U 5f": 99, "Ba 5d": 1}, "shares_of_the_lowest_empty_state_percent": {"U 5f": 77, "Y 4d": 11, "Ba 5d": 6, "O 2p": 4, "the rest": 2}, "other_spins_edge_below_the_valence_band_top_eV": 1.32, "other_spins_edge_above_the_conduction_band_bottom_eV": 0.14, "top_and_bottom_have_opposite_spins": false}, "structure": {"cell": {"a": 6.117, "c": 8.814}, "sites": [["Ba", "4d", 0, 0.5, 0.25], ["Y", "2a", 0, 0, 0], ["U", "2b", 0, 0, 0.5], ["O", "4e", 0, 0, 0.2554], ["O", "8h", 0.2042, 0.3078, 0]], "relaxed_in": "r²SCAN+U (U = 1 eV on uranium)", "starting_structure": "a calculated one from the Alexandria database"}, "ground_state": {"method": "r²SCAN+U", "program": "dft", "energy_above_hull_meV_per_atom": 0, "magnetic_order": "ferromagnetic", "kind_of_order_is_decided_in_this_method": false}, "notes_on_the_results": {"notes": ["The highest energy at which Ba 5p holds most of the states is −11.85 eV, and the next band begins 7.20 eV above that.", "The remaining notes are on the crystal's structure and ground state.", "One compound that might be among its lowest competing phases, Ba₁₇U₁₁O₄₂ (from the Materials Project, space group P-1, with 70 atoms in its primitive cell), went uncalculated, so the energy above the hull may be too low.", "Learned potentials relaxed some other structures of this formula and put them higher, and DFT didn't calculate them, so one may still be lower.", "The magnetic order is undecided, since the lowest states are too close to rank with confidence.", "The electrons with a U may settle in several states, and this is the lowest that a search found in this cell."]}, "run_times": {"this_property": ["r²SCAN+U single point with density of states, 2 runs (10 atoms, 6×6×6 k-mesh, 13×13×13 k-mesh for the density of states, spin-polarised): 54 to 67 s each on 16 vCPUs (Intel Xeon).", "Of these, the runs added for the analysis of the shells (methods run: r²SCAN+U) used 18 vCPU-minutes.", "Of these, the runs added for the analysis of the band edges (methods run: r²SCAN+U) used 14 vCPU-minutes.", "A calculation may also rest on runs that weren't added for it."]}}